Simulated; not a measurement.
{"formula": "K3La3ZrS8", "space_group": "R-3m", "property": "refractive index and optical absorption", "method": {"name": "r²SCAN+rVV10 by independent particles, moved to HSE06's gap, without excitons, local fields, phonons or spin–orbit coupling", "program": "dft", "known_error": "In our tests on 54 crystals with direct gaps over 1.2 eV, it missed the refractive index measured below the gap by 3% on average, while Abbe numbers were about a quarter too high, and absorption near the edge was often only half the measured."}, "notes": ["r²SCAN+rVV10 misplaces the f levels of La, so the transitions from or to them are unreliable.", "The onsets share the error of HSE06's gap. In our tests on 150 semiconductors to which it gave 1 to 4 eV, HSE06 missed the measured gap by 0.3 eV on average, and was up to about 1 eV too narrow in ionic ones.", "The remaining notes are on the crystal's structure and ground state.", "The gap in r²SCAN+rVV10 is typically 20 to 30% too narrow, by our tests."], "values": {"refractive_index_at_long_wavelengths": 2.2, "electronic_permittivity": 4.82, "refractive_index_at_589_nm": 2.33, "refractive_index_at_589_nm_by_polarisation": {"across c": 2.4, "along c": 2.18}, "birefringence_at_long_wavelengths": 0.172, "birefringence_at_589_nm": 0.223, "abbe_number": 11, "onset_of_direct_absorption_at_1_per_μm_eV": 3.19, "onset_above_band_gap_eV": 0.22, "onset_of_direct_absorption_at_10_per_μm_eV": 3.51, "direct_absorption_at_589_nm_per_μm": 0, "efficiency_of_an_ideal_solar_cell_0.5_μm_thick_by_direct_absorption_percent": 3.0}, "structure": {"cell": {"a": 8.303, "c": 22.014}, "sites": [["K", "9d", 0.5, 0, 0.5], ["La", "9e", 0.5, 0, 0], ["Zr", "3a", 0, 0, 0], ["S", "6c", 0, 0, 0.262], ["S", "18h", 0.1514, 0.8486, 0.0656]], "relaxed_in": "r²SCAN+rVV10", "starting_structure": "a calculated one from the Alexandria database"}, "ground_state": {"method": "r²SCAN+rVV10", "program": "dft", "energy_above_hull_meV_per_atom": 34, "magnetic_order": "none"}, "notes_on_the_results": {"notes": ["Every transition is moved up by 0.54 eV, which makes the least direct gap 2.97 eV, as in HSE06. That is also its band gap.", "The transition across r²SCAN+rVV10's least direct gap, at Γ, is weak: its Kane energy 2|p|²/m is 0.16 eV, as a mean over polarisations (0.24 across c and 0.00 along c). That is summed over the 2 transitions within about 0.03 eV of the lowest. The first transition at that point whose mean Kane energy is 1 eV or more lies 0.35 eV higher.", "Up to 10 eV, the mean ε₂, smoothed by 0.1 eV, has peaks of 5.0 at 3.8 eV, 4.7 at 4.6 eV, 4.9 at 6.1 eV and 6.6 at 7.3 eV.", "Sunlight (AM1.5G) offers 2.0 mA/cm² above the band gap of 2.97 eV, of which a film 500 nm thick on a mirror, with no reflection at its front, absorbs 1.2. With only the radiative loss of a perfect absorber with that gap, a film's efficiency would be 3.0%."]}, "run_times": {"this_property": ["HSE06 single point with band energies (15 atoms, 25 k-points, bands at 4 k-points): 23 s on 16 vCPUs (AMD EPYC).", "r²SCAN+rVV10 single point with independent-particle optics (15 atoms, 50 k-points, 179 bands, k·p interpolation between the k-points): 83 s on 4 vCPUs (AMD EPYC).", "r²SCAN+rVV10 single point with independent-particle optics (15 atoms, 50 k-points, 1 k-point for the optics, 70 empty bands): 33 s on 4 vCPUs (AMD EPYC).", "Together these used 14 vCPU-minutes."]}}